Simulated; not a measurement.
{"formula": "YbMn4Al8", "space_group": "I4/mmm", "property": "surface energy and work function", "of": {"face": "(1 0 1)", "terminations": ["YbMn2Al2, with Al at 1.23 Å beneath it as cut", "Al, with Al at 0.28 Å and Mn2Al2 at 0.98 Å beneath it as cut"]}, "method": {"name": "r²SCAN on a slab", "program": "dft", "known_error": "In our r²SCAN tests on four faces of Fe and Ni, work functions were 0.25 to 1.0 eV too low, and Fe's mean surface energy matched measurement; other magnets' are untested."}, "notes": ["The slab was started in the crystal's magnetic order, and no other was tried at the face.", "The surface stress is rough: in our test on one face of a metal, it went from 0.8 to 1.9 N/m with the mesh and the thickness.", "The moments are sizes, for each element's outermost atoms, however deep those lie. Each is within a sphere whose radius is about 0.4 of its atom's shortest bond, so a change in that bond at the face changes the value by that alone.", "The cut breaks 22.0 Al–Al (2.76 to 3.23 Å), 17.6 Mn–Al (2.57 to 2.69 Å), 11.0 Yb–Al (3.04 to 3.22 Å), 4.4 Mn–Mn (2.54 Å) and 4.4 Yb–Mn (3.39 Å) bonds per nm², for the two new faces together.", "The slab's two sides differ, so its energy and stress are their means, and any pair of numbers is in the order of the terminations.", "The slab is bare and stoichiometric. A learned potential (PET-OMat) chose its cut and starting positions, from which r²SCAN relaxed it, with its middle held. A reconstruction may have been missed, and no other thickness was tried.", "The values leave out spin–orbit coupling.", "The remaining notes are on the crystal's structure and ground state.", "r²SCAN binds trivalent Yb too weakly, by about 0.6 eV for each Yb atom beyond its usual error, and divalent YbCl₂ by 0.4, in our tests against measurement. It also puts Yb's filled 4f levels too high, which narrows the gap of a compound of divalent Yb or closes it.", "r²SCAN can give a metal moments that are too large, or that the real one lacks, and can choose the wrong order."], "caution": "The crystal's structure or ground state is in some doubt; see the notes after the results.", "values": {"mean_surface_energy_J_per_m2": 1.59, "work_function_eV": [3.85, 4.36], "mean_tensile_surface_stress_averaged_over_directions_N_per_m": -0.1, "outer_atoms_move_out_from_slab_middle_A": [{"Mn": 0.14, "Al": -0.06, "Yb": -0.05}, {"Al": -0.14}], "moment_within_spheres_of_topmost_atoms_μB": [{"Mn": 3.96}, {"Mn": 3.18}], "their_moment_within_spheres_in_the_crystal_μB": [{"Mn": 2.78}, {"Mn": 2.78}]}, "structure": {"cell": {"a": 8.892, "c": 5.09}, "sites": [["Yb", "2a", 0, 0, 0], ["Mn", "8f", 0.25, 0.25, 0.25], ["Al", "8i", 0.3414, 0, 0], ["Al", "8j", 0.2789, 0.5, 0]], "relaxed_in": "r²SCAN", "starting_structure": "a calculated one from the Materials Project", "slab": {"atoms": 78, "thickness_A": 13.3, "surface_cell": {"a": 8.89, "b": 10.25, "gamma": 90.0}}}, "ground_state": {"method": "r²SCAN", "program": "dft", "energy_above_hull_meV_per_atom": 1, "magnetic_order": "antiferromagnetic"}, "notes_on_the_results": {"notes": ["Another cut of this face gives 1.57 J/m², as the mean of its two sides.", "The remaining notes are on the crystal's structure and ground state.", "A non-collinear magnetic order, of which none was calculated, is likely to be lower.", "Against the structure on which the magnetic orders were first compared, the lowest one's relaxation strains the crystal by up to 2.3%.", "Spin–orbit coupling takes the ground state's density of states at the Fermi level from 0.56 to 0.77 per eV per atom. So large a change may come from a sharp peak, and is then unreliable."]}, "run_times": {"this_property": ["The learned potential PET-OMat, first guess at the structure, which DFT may not use (26 atoms): 8 s on 4 vCPUs (AMD EPYC).", "The learned potential PET-OMat, screening and relaxations of candidate slabs, 4 runs: from 40 s (at most 96 atoms, 1 face) to 2.6 min (at most 168 atoms, 6 faces) on 16 vCPUs, summing to 6.1 min.", "r²SCAN relaxation in a fixed cell, 5 runs (spin-polarised, cell with vacuum, 5 steps): from 3.1 min (52 atoms, 24 k-points) to 9.0 min (52 atoms, 40 k-points) on 16 vCPUs (Intel Xeon), summing to 30 min.", "r²SCAN single point, 8 runs (spin-polarised): from 95 s (26 atoms, 605 k-points) to 16 min (78 atoms, 42 k-points, cell with vacuum) on 16 vCPUs (Intel Xeon), summing to 49 min.", "Together these used 22 vCPU-hours.", "These runs were for 5 cuts of its faces together."]}}